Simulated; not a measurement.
{"title": "Selective deposition: binding and first reactions of AlEt₃ [triethylaluminium] on bare Mo(110)", "notation": "A star marks what is bound to the surface. Et is ethyl.", "series": [{"series": "Selective deposition: AlEt₃ [triethylaluminium] on each surface", "what_changes": "the surface"}, {"series": "Selective deposition: each precursor on bare Mo(110)", "what_changes": "the precursor"}], "method": {"slab": "The slab was cut from the bulk crystal, with 4 atomic layers. The lowest 2 are held at the bulk's places. For this record DFT relaxed all but the 32 held atoms of the slab's 64 (Mo₆₄), in a periodic cell of 10.89 by 10.89 Å at 109° (1.12 nm²) that is 27.5 Å high.", "dft": "Plane-wave PAW DFT, with a cutoff of 510 eV (around which the plane waves fade out), a 3×3 mesh of k-points centred on Γ, Gaussian smearing of 0.2 eV and a dipole correction. Each gas is one molecule in a box, at the same cutoff. Structures were converged on r²SCAN+rVV10's own forces, to 0.03 eV/Å unless a doubt says otherwise, by our optimiser, in which a learned potential only chooses the next point. Each energy is then a single point with a search for lower electronic states, magnetic ones included. The values in optB88-vdW, rev-vdW-DF2 and RPBE are such single points on r²SCAN+rVV10's structures, and not those methods' own minima or saddles. RPBE has no dispersion term, so can put a state that dispersion binds, as it does a large adsorbed molecule, far too high.", "search_for_poses": "Poses of the whole molecule were proposed by the learned potential PET-MAD-S 1.6.0 and another learned potential, from 240 starts and by brief heating. DFT relaxed 5 of the lowest. The bound state is the lowest that stayed whole, of those and of the reactions' own starts, and a lower one may exist.", "search_for_reactions": "The sorts of reaction were chosen by rule, from the molecule's groups and the face's sites. Each was searched with the potential PET-MAD (PET-MAD-S 1.6, learned from r²SCAN without spin), with D3(BJ) added, from many docked starts at a few sites of each kind and from the lowest poses, by climbing from half-made bonds and by driving them. DFT followed the likeliest paths of the likeliest sorts, going by their tops and by how firmly their products are held. A product is its own path's, and a lower one may lie at another site. A saddle has a negative curvature in DFT, and was followed down on both sides. No barrier was searched for between the gas, the bound state and a path's own start. A lower path, or another reaction altogether, may exist.", "warnings": "The optimiser's points go through the program's interface for dynamics, which can warn of a trajectory's energy whenever the search jumps to an unrelated structure. A real change of electronic state at a given structure shows against its single point, and is then listed as a doubt.", "states": "All of these are r²SCAN+rVV10's, unless a key names another method. An atom's number is its place in the cell, and a bonded neighbour is any atom within about 1.3 times the sum of the covalent radii, which at a saddle can be a mere contact. Energies count from the surface before the step, with any arriving gas far away. An imaginary wavenumber is from DFT's curvature along a direction that the optimiser's model gave, so its size is a lower limit. Bader's charges are left out where their basins were doubtful, and on a slab with covalent bonds between like atoms, where their signs can mislead. Löwdin's are on another scale, and are too positive by the electrons that their orbitals miss, as their mean shows. Where a molecule has no bound empty level, its LUMO is a state of its box. A d band's centre is taken from 10 eV below the Fermi level to 5 eV above. The dipole is the whole cell's, and is positive where its positive end is on top. Positions are those of the molecule and the atoms that hold it, with the vacuum along +z."}, "known_errors": ["This method's transition states missed our check against measurements: r²SCAN+rVV10 put 18 of 19, mostly of small molecules on silicon and metals, lower against the gas than experiments do, and was off by 0.38 eV on average (76% of their mean size, or 3.7 decades in a rate at 250 °C), and rev-vdW-DF2 by 0.30 eV (59%). A second check judged r²SCAN+rVV10's mean errors by pass marks that we fixed beforehand. Its measurements are mostly of small molecules, and its desorptions mostly of weakly bound ones, near 200 K. The 55 free-energy barriers to desorption from metals were 22% off, mostly too high, which passes, but is no better than guessing one value for all (rev-vdW-DF2 was 30% off, mostly too low, and misses). Without Au and Ag r²SCAN+rVV10's error is 32%, which would miss. The 31 on bare oxides and graphite were 18% off, which passes (rev-vdW-DF2 was 29% off, and misses). The 20 prefactors of desorption were 1.5 decades off, mostly too high, which only just passes, but is no better than guessing one value for all. The 16 free-energy barriers to a first reaction on metals were 26% off, mostly too low, which misses (rev-vdW-DF2 was 26% off, mostly too low, and misses). The 14 free-energy barriers to a layer's decomposition on metals were 51% off, mostly too high, which misses, and is no better than guessing one value for all (rev-vdW-DF2 was 50% off, and misses). The worst was four times too high, in a perfect layer that left its fragments no free site, and 3 more layers gave no value. The 10 chances that a precursor reacts at a collision were 4.2 decades off, too high in 8, which misses, and is no better than guessing one value for all (rev-vdW-DF2 was 4.0 decades off, too high in 8, and misses). About half of those references are our estimates from the dose that saturates a face, whereas the calculation is for its best site. The 12 chances that H₂ or CH₄ reacts at a collision with a metal were 1.6 decades off, too high in 12, which passes (rev-vdW-DF2 was 1.0 decades off, too high in 10, and passes). The 43 full layers' densities were 27% off, which misses. On metals the outcome was right for 42 of 43 molecules that react on heating, and 18 of 27 that leave whole, which misses. Another 5 of its slowest cases hadn't ended. No rate was checked for a precursor of Mo, Ru or Hf, on a native oxide, or for any precursor on a layer.", "In r²SCAN+rVV10, 39 bound states moved by 0.02 eV on average (1% of the binding), and by 0.2 eV at most. The tops of 34 fastest reactions moved by 0.11 eV (11% of the barrier): four were lower by 0.1 to 0.5 eV, and three were higher, the worst by 0.8 and 1.2 eV. Once a slower reaction's top fell by 0.5 eV, which made it the fastest. Both searches share their potentials and their rules for sites, so they can miss the same path.", "Outside the rates, energies are electronic ones, extrapolated to no smearing, with no zero-point, thermal or entropy terms and no spin–orbit coupling. They hold for this slab and coverage, and the slab's size wasn't varied for this case.", "The face is one ideal slab, without steps, defects or impurities other than any that its description names, and it carries one such molecule in each cell.", "These are calculated steps on ideal slabs, and no forecast of whether or where a film grows, even where the methods agree. A rule that we built on such steps called 22 of 50 published cases of selective deposition rightly (44%), where always saying “no selectivity” gets 25."], "binding": {"value": {"quantity": "adsorption energy, which is negative where it binds. With its sign turned it's the barrier to desorption, if none lies in the way of adsorption", "eV": {"r²SCAN+rVV10": -2.61, "optB88-vdW": -2.19, "rev-vdW-DF2": -2.26, "RPBE": -0.45}, "agreement": "The slab's 3 methods with dispersion agree on the sign, and span 0.42 eV, or 16% of r²SCAN+rVV10's value. RPBE, without dispersion, has the same sign as r²SCAN+rVV10."}, "relaxed_poses_above_the_lowest_in_r²SCAN+rVV10_eV": "0.00, 0.00, 0.05, 0.10, 0.11. These are the relaxations' own energies, before any search for a lower magnetic state.", "held_by": "3 bonds between its Al and the face's Mo and 3 bonds between its C and the face's Mo", "shortest_distances_Å": {"its Al to the face's Mo": 2.69, "its C to the face's Mo": 2.57}, "its_most_stretched_bond": "C–H, by 4%", "states": {"the surface alone": {"bonded_neighbours_Å": {"Mo51": "10 Mo at 2.65 to 3.14", "Mo63": "10 Mo at 2.65 to 3.15"}, "bader_charges_e": {"Mo51": -0.07, "Mo63": -0.07}, "loewdin_charges_e": {"Mo51": 0.08, "Mo63": 0.08, "mean of all atoms": 0.12}, "work_function_eV": 4.74, "d_band_centres_from_the_fermi_level_eV": {"Mo51": -0.34, "Mo63": -0.34}, "dipole_e_Å": 0.08}, "the free molecule": {"bonded_neighbours_Å": {"Al65": "C81 1.96, C67 1.96, C74 1.96"}, "bader_charges_e": {"Al65": 2.32}, "loewdin_charges_e": {"Al65": 1.14, "mean of all atoms": 0.03}, "homo_lumo_gap_eV": {"r²SCAN+rVV10": 5.07}}, "the bound molecule": {"bonded_neighbours_Å": {"Mo51": "H86 2.08, C81 2.57, Al65 2.69, 10 Mo at 2.71 to 3.18", "Mo63": "H78 2.11, C74 2.60, 10 Mo at 2.71 to 3.23, Al65 2.73", "Al65": "C67 2.01, C74 2.02, C81 2.02, Mo51 2.69, Mo63 2.73, Mo52 2.74"}, "loewdin_charges_e": {"Mo51": 0.21, "Mo63": 0.2, "Al65": 0.49, "mean of all atoms": 0.09}, "work_function_eV": 3.88, "dipole_e_Å": 0.59}}, "vibrations": {"method": "r²SCAN+rVV10, harmonic, with imaginary wavenumbers written as negative", "moving_atoms": "C6H15Al", "zero_point_energy_less_the_reactants_eV": -0.06, "wavenumbers_per_cm": [3064, 3063, 3063, 3032, 3030, 3027, 3010, 3008, 3007, 2973, 2964, 2955, 2518, 2478, 2404, 1482, 1480, 1475, 1469, 1468, 1465, 1393, 1389, 1388, 1386, 1384, 1378, 1237, 1230, 1215, 1196, 1190, 1182, 1007, 1004, 998, 990, 985, 979, 910, 903, 894, 588, 579, 561, 520, 502, 465, 316, 300, 290, 254, 223, 213, 201, 195, 190, 174, 154, 145, 106, 102, 96, 68, 61, 41]}, "positions_Å": "Mo51 12.75 10.25 12.68; Mo52 11.81 12.88 12.69; Mo63 9.95 10.23 12.68; Al65 11.38 11.18 14.80; C66 10.23 13.61 16.02; C67 11.50 13.12 15.32; H68 10.26 14.68 16.25; H69 9.33 13.45 15.40; H70 10.06 13.07 16.96; H71 12.37 13.20 15.98; H72 11.77 13.91 14.56; C73 9.87 8.90 16.03; C74 9.68 10.21 15.27; H75 10.37 9.06 16.99; H76 8.92 8.39 16.23; H77 10.49 8.19 15.46; H78 8.88 10.01 14.49; H79 9.14 10.95 15.88; C80 14.10 10.85 16.02; C81 13.04 10.09 15.23; H82 14.41 11.77 15.50; H83 13.73 11.15 17.00; H84 15.01 10.26 16.17; H85 12.64 9.25 15.81; H86 13.60 9.51 14.43"}, "reactions": [{"sort": "scission of one of its C–H bonds", "equation": "AlEt₃ → C₆H₁₄Al* + H*, by C–H scission", "reacting_bonds": {"where_the_path's_search_began": "at a C bonded to one Al, one C and two H, over one Mo atom", "bonds_to_break": ["C67–H72"], "pairs_that_the_search_drew_together": ["H72–Mo49", "C67–Mo49"]}, "outcome": "One saddle was found on the path. The product has a lower form, which a learned potential found and DFT relaxed, and the way to it wasn't calculated. The reaction energy is that form's.", "doubts": ["Some of these results are doubtful; see the notes after them."], "values": [{"quantity": "barrier, from the bound molecule to the highest saddle", "eV": {"r²SCAN+rVV10": 0.43, "optB88-vdW": 0.46, "rev-vdW-DF2": 0.41, "RPBE": 0.51}, "agreement": "The slab's 3 methods with dispersion span 0.05 eV, or 12% of r²SCAN+rVV10's value."}, {"quantity": "energy of the highest saddle, from the reactants apart", "eV": {"r²SCAN+rVV10": -2.17, "optB88-vdW": -1.73, "rev-vdW-DF2": -1.85, "RPBE": 0.05}, "agreement": "The slab's 3 methods with dispersion agree on the sign, and span 0.44 eV, or 20% of r²SCAN+rVV10's value. RPBE, without dispersion, has the opposite sign to r²SCAN+rVV10."}, {"quantity": "reaction energy with all the products on the surface, from the reactants apart", "eV": {"r²SCAN+rVV10": -3.57, "optB88-vdW": -2.99, "rev-vdW-DF2": -3.16, "RPBE": -1.35}, "agreement": "The slab's 3 methods with dispersion agree on the sign, and span 0.58 eV, or 16% of r²SCAN+rVV10's value. RPBE, without dispersion, has the same sign as r²SCAN+rVV10."}], "states": [{"state": "the path's start", "is": "a minimum", "energy_eV": -2.61, "lengths_Å": {"C67–H72": 1.14, "H72–Mo49": 2.07, "C67–Mo49": 2.56}, "bonded_neighbours_Å": {"Mo49": "H72 2.07, C67 2.56, Al65 2.69, 10 Mo at 2.71 to 3.18", "C67": "H71 1.10, H72 1.14, C66 1.53, Al65 2.03, Mo49 2.56", "H72": "C67 1.14, Mo49 2.07"}, "loewdin_charges_e": {"Mo49": 0.21, "C67": -0.56, "H72": 0.11, "mean of all atoms": 0.09}, "work_function_eV": 3.87, "dipole_e_Å": 0.6, "other_bonds_since_the_reactants": "Mo49–Al65, Mo50–Al65, Mo50–C74, Mo50–H78, Mo61–Al65, Mo61–C81 and Mo61–H86 formed"}, {"state": "the saddle", "is": "a saddle", "energy_eV": -2.17, "lengths_Å": {"C67–H72": 1.66, "H72–Mo49": 1.84, "C67–Mo49": 2.31}, "imaginary_wavenumber_per_cm": 783, "bonded_neighbours_Å": {"Mo49": "H72 1.84, C67 2.31, Al65 2.67, 10 Mo at 2.73 to 3.18", "C67": "H71 1.10, C66 1.52, Al65 2.01, Mo49 2.31", "H72": "Mo49 1.84, Mo52 2.09, Mo53 2.16"}, "loewdin_charges_e": {"Mo49": 0.24, "C67": -0.51, "H72": -0.06, "mean of all atoms": 0.09}, "work_function_eV": 3.9, "dipole_e_Å": 0.58, "other_bonds_since_the_reactants": "Mo49–Al65, Mo50–Al65, Mo50–C74, Mo50–H78, Mo52–H72, Mo53–H72, Mo61–Al65, Mo61–C81 and 1 more formed"}, {"state": "the path's end", "is": "a minimum", "energy_eV": -2.94, "lengths_Å": {"C67–H72": 2.63, "H72–Mo49": 3.16, "C67–Mo49": 2.13}, "bonded_neighbours_Å": {"Mo49": "C67 2.13, Al65 2.64, 10 Mo at 2.67 to 3.17", "C67": "H71 1.10, C66 1.53, Al65 2.10, Mo49 2.13", "H72": "Mo56 1.85, Mo52 2.02, Mo53 2.10"}, "loewdin_charges_e": {"Mo49": 0.27, "C67": -0.58, "H72": -0.23, "mean of all atoms": 0.09}, "work_function_eV": 3.9, "dipole_e_Å": 0.58, "other_bonds_since_the_reactants": "Mo49–Al65, Mo50–Al65, Mo50–H78, Mo52–H72, Mo53–H72, Mo56–H72, Mo61–Al65, Mo61–C81 and 1 more formed"}, {"state": "the settled product", "bonded_neighbours_Å": {"Mo49": "C67 2.26, Al65 2.59, 10 Mo at 2.66 to 3.13", "C67": "H71 1.14, C66 1.52, Al65 2.22, Mo52 2.23, Mo49 2.26, Mo64 2.45", "H72": "Mo53 1.94, Mo57 2.01, Mo56 2.05"}, "bader_charges_e": {"Mo49": -0.15, "C67": -0.97, "H72": -0.51}, "loewdin_charges_e": {"Mo49": 0.21, "C67": -0.59, "H72": -0.24, "mean of all atoms": 0.09}, "work_function_eV": 4.04, "dipole_e_Å": 0.49}], "positions_Å": {"the saddle": "Mo49 3.67 5.12 12.71; Mo50 2.74 7.74 12.69; Mo52 4.55 2.53 12.59; Mo53 6.40 5.13 12.57; Mo61 0.88 5.10 12.68; Al65 2.31 6.04 14.82; C66 5.15 5.45 15.74; C67 3.95 4.89 14.99; H68 6.07 4.89 15.52; H69 5.34 6.49 15.49; H70 4.99 5.38 16.82; H71 3.66 3.92 15.39; H72 4.86 4.21 13.78; C73 1.22 8.46 16.06; C74 2.48 7.97 15.33; H75 1.07 7.92 17.00; H76 1.29 9.53 16.31; H77 0.32 8.33 15.46; H78 2.73 8.76 14.56; H79 3.37 8.04 15.97; C80 0.82 3.72 16.00; C81 0.61 5.05 15.27; H82 1.43 3.02 15.41; H83 1.34 3.87 16.95; H84 -0.13 3.21 16.21; H85 0.07 5.77 15.89; H86 -0.19 4.85 14.49", "the settled product": "Mo49 3.64 5.12 12.59; Mo50 2.73 7.67 12.62; Mo52 4.54 2.58 12.69; Mo53 6.34 5.16 12.59; Mo56 7.30 2.56 12.58; Mo57 -1.85 5.12 12.59; Mo61 0.80 5.18 12.75; Mo64 1.82 2.58 12.61; Al65 2.58 5.60 14.91; C66 4.37 2.99 15.15; C67 3.32 3.62 14.25; H68 5.01 3.73 15.63; H69 3.95 2.31 15.88; H70 5.15 2.32 14.61; H71 2.32 3.18 14.55; H72 7.62 4.24 13.71; C73 2.92 7.69 16.94; C74 3.35 6.26 16.60; H75 3.36 8.05 17.88; H76 3.21 8.40 16.16; H77 1.83 7.77 17.05; H78 4.44 6.22 16.51; H79 3.09 5.58 17.42; C80 0.35 4.01 16.14; C81 0.59 5.22 15.23; H82 0.26 3.09 15.55; H83 1.17 3.86 16.84; H84 -0.56 4.11 16.73; H85 0.48 6.15 15.81; H86 -0.31 5.31 14.56"}, "notes_on_the_results": {"doubts": ["Another proposed path, which might be lower, came to nothing in DFT. It reacted in another way first."]}}, {"sort": "scission of its Al–Et bond", "equation": "AlEt₃ → AlEt₂* + Et*", "reacting_bonds": {"where_the_path's_search_began": "with the molecule's Al brought to a Mo atom bonded to ten Mo, and its C to a Mo atom bonded to ten Mo", "bonds_to_break": ["Al65–C81"], "pairs_that_the_search_drew_together": ["Al65–Mo52", "C81–Mo56"]}, "outcome": "One saddle was found on the path.", "values": [{"quantity": "barrier, from the bound molecule to the highest saddle", "eV": {"r²SCAN+rVV10": 0.11, "optB88-vdW": 0.12, "rev-vdW-DF2": 0.11, "RPBE": 0.13}, "agreement": "The slab's 3 methods with dispersion span 0.01 eV, or 9% of r²SCAN+rVV10's value."}, {"quantity": "energy of the highest saddle, from the reactants apart", "eV": {"r²SCAN+rVV10": -2.5, "optB88-vdW": -2.07, "rev-vdW-DF2": -2.15, "RPBE": -0.32}, "agreement": "The slab's 3 methods with dispersion agree on the sign, and span 0.43 eV, or 17% of r²SCAN+rVV10's value. RPBE, without dispersion, has the same sign as r²SCAN+rVV10."}, {"quantity": "reaction energy with all the products on the surface, from the reactants apart", "eV": {"r²SCAN+rVV10": -3.09, "optB88-vdW": -2.57, "rev-vdW-DF2": -2.73, "RPBE": -1.02}, "agreement": "The slab's 3 methods with dispersion agree on the sign, and span 0.52 eV, or 17% of r²SCAN+rVV10's value. RPBE, without dispersion, has the same sign as r²SCAN+rVV10."}], "states": [{"state": "the saddle", "is": "a saddle", "energy_eV": -2.5, "lengths_Å": {"Al65–C81": 2.35, "Al65–Mo52": 2.68, "C81–Mo56": 2.35}, "imaginary_wavenumber_per_cm": 76, "bonded_neighbours_Å": {"Mo52": "H78 2.15, C74 2.62, Al65 2.68, 10 Mo at 2.70 to 3.23", "Mo56": "C81 2.35, Al65 2.62, 10 Mo at 2.66 to 3.19", "Al65": "C67 1.99, C74 2.02, C81 2.35, Mo56 2.62, Mo52 2.68, Mo53 2.77", "C81": "H85 1.12, H86 1.13, C80 1.53, Mo56 2.35, Al65 2.35"}, "bader_charges_e": {"Mo52": 0.04, "Mo56": -0.08, "Al65": 2.02, "C81": -0.47, "sum over the atoms from the gas": -0.18}, "loewdin_charges_e": {"Mo52": 0.19, "Mo56": 0.23, "Al65": 0.44, "C81": -0.53, "mean of all atoms": 0.09}, "work_function_eV": 3.8, "dipole_e_Å": 0.64, "other_bonds_since_the_reactants": "Mo52–C74, Mo52–H78 and Mo53–Al65 formed"}, {"state": "the path's end", "is": "a minimum", "energy_eV": -3.09, "lengths_Å": {"Al65–C81": 3.82, "Al65–Mo52": 2.64, "C81–Mo56": 2.34}, "bonded_neighbours_Å": {"Mo52": "C74 2.50, 10 Mo at 2.64 to 3.22, Al65 2.64", "Mo56": "H85 2.06, C81 2.34, 10 Mo at 2.64 to 3.20, Al65 2.97", "Al65": "C67 1.98, C74 2.07, Mo52 2.64, Mo53 2.66, Mo56 2.97, Mo49 3.09", "C81": "H86 1.13, H85 1.14, C80 1.52, Mo60 2.31, Mo56 2.34, Mo55 2.40"}, "bader_charges_e": {"Mo52": 0.08, "Mo56": 0.13, "Al65": 1.63, "C81": -0.5, "sum over the atoms from the gas": -0.42}, "loewdin_charges_e": {"Mo52": 0.21, "Mo56": 0.23, "Al65": 0.22, "C81": -0.53, "mean of all atoms": 0.09}, "work_function_eV": 3.95, "dipole_e_Å": 0.55, "other_bonds_since_the_reactants": "Mo49–Al65, Mo52–C74, Mo53–Al65, Mo55–C81, Mo55–H86, Mo56–Al65, Mo56–H85, Mo60–C80 and 2 more formed"}]}], "rates": {"about": "Rates are by transition-state theory, from each named method's energies on r²SCAN+rVV10's structures, with a value for each temperature. The spread is the range of the methods' logarithms. rev-vdW-DF2 and optB88-vdW are close kin, so their agreement shows little. Gases are ideal, with their translation, rigid rotation, symmetry number and spin. Calculated vibrations are r²SCAN+rVV10's harmonic ones, of the whole molecule and of the surface's light atoms that it engages. A small imaginary one counts as real, and any under 50 cm⁻¹ is raised to that. Estimated vibrations come from a rule of ours, which turns a gas's rigid motions into soft vibrations and is fitted to calculated ones, so their prefactors are only typical ones. On 919 calculated states, most of them outside that fit, it misses the free energy's thermal part by 12% on average (about 13-fold in a rate at 280 °C), and by far more with bulky ligands, so it's shifted to match a like calculated state where there is one. Every site is taken to cover 0.2 nm², to match the calculated one, to ignore its neighbours and to trap each molecule that strikes it while it's empty. Desorption follows from that by detailed balance. “At once” marks a constant over kT/h, about 10¹³ s⁻¹, where this theory fails and no spread is given. A reaction's rate is how fast an unreacted site is converted for good, if that were its only reaction. A product can fall back until its by-product leaves, or until a further step uses it up, which is assumed to take a second. Only the time that a site spends unreacted is counted, so a rate can exceed that step's. An H atom that splits off an arriving molecule on a metal is assumed not to return. The rate includes the wait for a molecule, so it can't exceed the collisions, and methods that all reach that limit may still differ on the barrier. Tunnelling, other conformers and a weakly bound molecule's free gliding are left out, so the spread isn't the whole error. These are single steps on an ideal face, and not rates of growth.", "celsius": [150, 250, 350, 450], "gas_pressure_Pa": 10, "log10_collisions_with_a_site_per_second": [4.4, 4.3, 4.3, 4.3], "the_whole_molecule": {"vibrations": "calculated", "entropy_of_adsorption_J_per_mol_K_at_250_C_and_1_bar": -225, "desorption": {"log10_prefactor_per_second_at_250_C": 19.9, "arrhenius_activation_energy_eV_at_250_C": {"r²SCAN+rVV10": 2.63, "rev-vdW-DF2": 2.28, "optB88-vdW": 2.21}, "log10_rate_constant_per_second": {"r²SCAN+rVV10": [-11.4, -5.4, -1.4, 1.5], "rev-vdW-DF2": [-7.3, -2.1, 1.4, 3.9], "optB88-vdW": [-6.5, -1.4, 2.0, 4.4], "spread": [4.9, 4.0, 3.4, 2.9]}}, "log10_share_of_sites_taken_if_it_did_not_react": {"r²SCAN+rVV10": [0.0, 0.0, 0.0, 0.0], "rev-vdW-DF2": [0.0, 0.0, 0.0, -0.2], "optB88-vdW": [0.0, 0.0, 0.0, -0.4], "spread": [0.0, 0.0, 0.0, 0.4]}}, "reactions": [{"equation": "AlEt₃ → C₆H₁₄Al* + H*, by C–H scission", "vibrations": "calculated and estimated", "over_its_transition_state_from_the_bound_molecule": {"log10_prefactor_per_second_at_250_C": 13.0, "arrhenius_activation_energy_eV_at_250_C": {"r²SCAN+rVV10": 0.38, "rev-vdW-DF2": 0.35, "optB88-vdW": 0.41}, "log10_rate_constant_per_second": {"r²SCAN+rVV10": [8.5, 9.3, 9.9, 10.3], "rev-vdW-DF2": [8.8, 9.6, 10.1, 10.5], "optB88-vdW": [8.2, 9.1, 9.7, 10.2], "spread": [0.6, 0.5, 0.4, 0.3]}}, "log10_reverse_rate_constant_per_second": {"r²SCAN+rVV10": [-4.3, -1.1, 1.1, 2.7], "rev-vdW-DF2": [-3.2, -0.2, 1.8, 3.3], "optB88-vdW": [-2.7, 0.2, 2.2, 3.6], "spread": [1.6, 1.3, 1.1, 0.9]}, "log10_chance_that_a_colliding_molecule_reacts_before_it_leaves": {"r²SCAN+rVV10": [0.0, 0.0, 0.0, 0.0], "rev-vdW-DF2": [0.0, 0.0, 0.0, 0.0], "optB88-vdW": [0.0, 0.0, 0.0, 0.0], "spread": [0.0, 0.0, 0.0, 0.0]}, "log10_rate_per_site_per_second_if_it_were_the_only_reaction": {"r²SCAN+rVV10": [4.4, 4.3, 4.3, 4.3], "rev-vdW-DF2": [4.4, 4.3, 4.3, 4.3], "optB88-vdW": [4.4, 4.3, 4.3, 4.3], "spread": [0.0, 0.0, 0.0, 0.0]}}, {"equation": "AlEt₃ → AlEt₂* + Et*", "vibrations": "calculated", "over_its_transition_state_from_the_bound_molecule": {"log10_prefactor_per_second_at_250_C": 13.0, "log10_rate_constant_per_second": {"r²SCAN+rVV10": [11.7, 11.9, 12.1, 12.2], "rev-vdW-DF2": [11.7, 12.0, 12.1, 12.3], "optB88-vdW": [11.5, 11.8, 12.0, 12.1], "spread": [0.2, 0.2, 0.1, 0.2]}}, "log10_rate_per_site_per_second_if_it_were_the_only_reaction": {"r²SCAN+rVV10": [4.4, 4.3, 4.1, 3.8], "rev-vdW-DF2": [4.4, 4.3, 4.1, 3.7], "optB88-vdW": [4.3, 4.0, 3.6, 2.9], "spread": [0.1, 0.3, 0.5, 0.9]}}]}, "run_times": ["placing of the adsorbate's starts, by geometry alone: 3 s on 4 vCPUs (Intel Xeon).", "relaxations with a learned potential, and not DFT, 2 runs (86 atoms): 1 to 35 s each on one shared H100.", "anneals by molecular dynamics, and relaxations with a learned potential, and not DFT, 3 runs (86 atoms): 40 to 60 s each on one shared H100.", "search for poses with the learned potential PET-MAD-S 1.6.0 and D3 (86 atoms): 659 s on 16 vCPUs (Intel Xeon).", "r²SCAN+rVV10 relaxation, with the learned potential PET-MAD choosing the steps, 8 runs (64 to 86 atoms): 118 to 639 s each on 16 vCPUs (AMD EPYC, Intel Xeon).", "r²SCAN+rVV10 single point, with a search for lower electronic states, 10 runs (64 to 86 atoms): 572 to 1,822 s each on 16 vCPUs (AMD EPYC, Intel Xeon).", "r²SCAN+rVV10 relaxation of a molecule in the DFT code, with the learned potential PET-MAD choosing the steps (22 atoms): 40 s on 8 vCPUs (AMD EPYC).", "r²SCAN+rVV10 single point of a molecule in the DFT code, with a search for lower electronic states (22 atoms): 35 s on 8 vCPUs (AMD EPYC).", "search for the step's paths with the learned potential PET-MAD and D3(BJ), 2 runs (86 atoms): 2,475 to 2,594 s each on 16 vCPUs (AMD EPYC).", "r²SCAN+rVV10 search for saddles and their ends in the DFT code, with the learned potential PET-MAD choosing the steps, 2 runs (86 atoms): 4,492 to 5,665 s each on 32 vCPUs (AMD EPYC).", "rev-vdW-DF2 single point of a molecule in the DFT code, with a search for lower electronic states (22 atoms): 35 s on 8 vCPUs (AMD EPYC).", "optB88-vdW single point of a molecule in the DFT code, with a search for lower electronic states (22 atoms): 35 s on 8 vCPUs (AMD EPYC).", "RPBE single point of a molecule in the DFT code, with a search for lower electronic states (22 atoms): 47 s on 8 vCPUs (Intel Xeon).", "rev-vdW-DF2 single point, with a search for lower electronic states, 3 runs (64 to 86 atoms): 314 to 942 s each on 16 vCPUs (AMD EPYC, Intel Xeon).", "optB88-vdW single point, with a search for lower electronic states, 3 runs (64 to 86 atoms): 237 to 904 s each on 16 vCPUs (AMD EPYC, Intel Xeon).", "RPBE single point, with a search for lower electronic states, 3 runs (64 to 86 atoms): 231 to 657 s each on 16 vCPUs (AMD EPYC, Intel Xeon).", "rev-vdW-DF2 single points on 3 structures in the DFT code, with a search for lower electronic states, 2 runs (86 atoms): 904 to 4,582 s each on 16 vCPUs (AMD EPYC, Intel Xeon).", "optB88-vdW single points on 3 structures in the DFT code, with a search for lower electronic states, 2 runs (86 atoms): 2,977 to 3,405 s each on 16 vCPUs (Intel Xeon).", "RPBE single points on 3 structures in the DFT code, with a search for lower electronic states, 2 runs (86 atoms): 1,326 to 1,379 s each on 16 vCPUs (Intel Xeon).", "r²SCAN+rVV10 force constants by finite differences in the DFT code, 6 runs (86 atoms): 2,763 to 9,008 s each on 16 vCPUs (AMD EPYC, Intel Xeon).", "r²SCAN+rVV10 force constants by finite differences in the DFT code (22 atoms): 3,527 s on 8 vCPUs (Intel Xeon)."]}